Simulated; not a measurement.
{"material": "Re(0001) on Ta-ended TaN(0001) (ε-TaN structure)", "family": "metal films on conducting carbides and nitrides", "design": {"metal": "Re(0001)", "substrate": "epsilon-TaN(0001):Ta"}, "interface": "Re(0001) on Ta-ended TaN(0001) (ε-TaN structure)", "metal_structure": "hcp", "model": "A clean film on a clean face, at 0 K. It is strained to a common cell with at least six of its atoms to a layer, and never to a smaller one or a multiple of that, even where the two lattices match, so it usually meets the face at many different sites. The work of adhesion is the work to part them, or twice the metal's surface energy if that is less. The contact angle follows from it by the Young–Dupré equation.", "method": "r²SCAN+rVV10 with PAW at 450 eV, in the DFT code. The learned potential PET-MAD searched for the face's reconstruction and the film's placing, and DFT relaxed the lowest that it found, with the ceramic's lower half held and the film's outer layers rigid. There is no dipole correction. Each material's crystal and surface energy, and an insulator's band edges, were calculated once beforehand, and aren't among this design's timed runs.", "check_against_measurements": {"summary": "The work of adhesion was compared with published wetting, mostly read at second hand (Samsonov 1980, Xiao 1996, Nicholas 1998, Frage 2002, and others). Nearly all is of liquid drops, whose works were divided by 0.78, the median ratio of the liquids' measured tensions to the calculated surface energies. Only six pairs on these crystals were scored, too few for a verdict. Changes between Ag, Cu, Co and Ni on TiN were 0.89 J/m² off, against 1.68 for predicting none. The one change of substrate was 2.7 J/m² off, against a single doubtful angle for Co on ZrN, so the least change is supported only for a change of metal. On TiN and TiC, Ag, Cu, Co and Sn came out 0.5 to 1.2 J/m² too high. Pairs that reacted in the laboratory or were disputed were left out, though some are allowed here, such as Co on TiC. The angle was not scored, and the height is unchecked. Those six are all on the rock salt structure. Two that were found later, Cu on Mo₂C and Ag on Ti₂SnC, were missed by 0.1 and 0.2 J/m². The second was calculated to wet fully, so its value is just twice silver's surface energy. The other structures are unchecked, as are films of Sb, Bi and compounds.", "properties": {"work of adhesion": {"bar": "missed, with an error in a change of 1.30 J/m² where at most 0.45 was allowed, on 4 independent changes where 8 were needed", "least_change_taken_as_resolved": "1.5 J/m²"}}}, "warnings": ["This face's ending names its highest atoms, or an ionic crystal's highest cation, which needn't make up its whole outer plane."], "caution": "Some of these results are doubtful; see the notes after them.", "work_of_adhesion_J_per_m2": 6.04, "work_to_part_J_per_m2": 6.04, "work_to_part_before_sides_relax_J_per_m2": 6.85, "work_to_part_by_PET_MAD_J_per_m2": 6.02, "given_back_as_sides_relax_J_per_m2": {"film": 0.71, "ceramic": 0.11}, "contact_angle_degrees": 28, "metal_surface_energy_J_per_m2": 3.21, "ceramic_surface_energy_mean_of_both_faces_J_per_m2": 3.96, "first_layer_above_highest_ceramic_atom_angstrom": 2.11, "first_layer_to_nearest_ceramic_atom": {"Re–Ta": {"least_angstrom": 2.55, "mean_angstrom": 2.66, "film_atoms": 13, "film_atoms_near_the_least": 13, "near_means_within_angstrom": 0.35}, "Re–N": {"least_angstrom": 3.6, "mean_angstrom": 3.73, "film_atoms": 13, "film_atoms_near_the_least": 13, "near_means_within_angstrom": 0.35}}, "in_the_top_angstrom_of_a_cell_of_the_bare_face": "2 Ta", "area_angstrom2": 93.3, "film_principal_strains": [0.0457, 0.0457], "angle_as_laid_between_film_shortest_in_plane_bond_and_face_shortest_repeat_degrees": 13.9, "k_mesh": [3, 3, 1], "crystals": ["TaN is indexed in P-62m, with a = 5.189 Å, c = 2.904 Å, as DFT relaxed it. It started from the Crystallography Open Database's entry 2106407, which PET-MAD relaxed first."], "structure_relaxed_by_PET_MAD": {"cell_angstrom": [[10.378, 0.0, 0.0], [-5.189, 8.988, 0.0], [0.0, 0.0, 26.823]], "elements": ["Ta", "Ta", "Ta", "Ta", "N", "N", "N", "N", "N", "N", "N", "N", "N", "N", "N", "N", "Ta", "Ta", "Ta", "Ta", "Ta", "Ta", "Ta", "Ta", "Ta", "Ta", "Ta", "Ta", "N", "N", "N", "N", "N", "N", "N", "N", "N", "N", "N", "N", "Ta", "Ta", "Ta", "Ta", "Ta", "Ta", "Ta", "Ta", "Ta", "Ta", "Ta", "Ta", "N", "N", "N", "N", "N", "N", "N", "N", "N", "N", "N", "N", "Ta", "Ta", "Ta", "Ta", "Ta", "Ta", "Ta", "Ta", "Re", "Re", "Re", "Re", "Re", "Re", "Re", "Re", "Re", "Re", "Re", "Re", "Re", "Re", "Re", "Re", "Re", "Re", "Re", "Re", "Re", "Re", "Re", "Re", "Re", "Re", "Re", "Re", "Re", "Re", "Re", "Re", "Re", "Re", "Re", "Re", "Re", "Re", "Re", "Re", "Re", "Re", "Re", "Re", "Re", "Re", "Re", "Re", "Re", "Re", "Re", "Re"], "positions_angstrom": [[5.189, 8.987, 5.5], [7.783, 4.494, 5.5], [-0.0, 8.987, 5.5], [2.594, 4.494, 5.5], [-3.256, 8.987, 5.515], [-0.662, 4.494, 5.515], [1.933, 8.987, 5.515], [4.527, 4.494, 5.515], [1.628, 2.819, 5.515], [-0.967, 7.313, 5.515], [6.816, 2.819, 5.515], [4.222, 7.313, 5.515], [9.411, 1.674, 5.515], [6.817, 6.168, 5.515], [4.222, 1.674, 5.515], [1.628, 6.168, 5.515], [-0.0, 2.996, 6.701], [-2.595, 7.49, 6.701], [5.189, 2.996, 6.701], [2.594, 7.49, 6.701], [2.594, 1.498, 6.701], [-0.0, 5.992, 6.701], [7.783, 1.498, 6.701], [5.189, 5.992, 6.701], [0.0, 0.0, 8.281], [-2.594, 4.494, 8.281], [5.189, 0.0, 8.281], [2.594, 4.494, 8.281], [2.038, 0.0, 8.281], [-0.557, 4.494, 8.281], [7.227, 0.0, 8.281], [4.632, 4.494, 8.281], [1.576, 2.729, 8.281], [-1.019, 7.223, 8.281], [6.765, 2.729, 8.281], [4.17, 7.223, 8.281], [-1.019, 1.765, 8.281], [-3.613, 6.259, 8.281], [4.17, 1.765, 8.281], [1.576, 6.259, 8.281], [0.008, 3.01, 9.724], [-2.615, 7.49, 9.724], [5.195, 2.978, 9.724], [2.593, 7.489, 9.714], [2.593, 1.497, 9.704], [-0.009, 6.009, 9.725], [7.801, 1.496, 9.724], [5.176, 5.976, 9.726], [5.17, 8.973, 11.3], [7.78, 4.492, 11.387], [0.019, 8.979, 11.302], [2.588, 4.513, 11.301], [-3.195, 8.995, 11.153], [-0.578, 4.548, 11.188], [2.056, 9.008, 11.194], [4.612, 4.414, 11.199], [1.601, 2.761, 11.155], [-1.082, 7.28, 11.2], [6.817, 2.717, 11.188], [4.175, 7.198, 11.196], [9.435, 1.788, 11.2], [6.725, 6.213, 11.19], [4.183, 1.722, 11.157], [1.547, 6.263, 11.196], [0.076, 3.129, 12.639], [-2.754, 7.49, 12.638], [5.26, 2.859, 12.639], [2.588, 7.488, 12.592], [2.589, 1.495, 12.578], [-0.092, 6.107, 12.629], [7.925, 1.514, 12.63], [5.124, 5.861, 12.63], [3.597, 16.156, 14.924], [5.398, 13.938, 14.903], [6.12, 17.038, 14.706], [6.554, 9.298, 14.718], [7.36, 12.137, 14.72], [8.129, 14.762, 14.711], [14.283, 8.644, 14.709], [9.422, 10.022, 14.719], [10.144, 13.011, 14.923], [11.178, 15.676, 14.902], [11.964, 10.826, 14.903], [2.587, 13.473, 14.277], [4.412, 11.269, 14.926], [3.754, 14.559, 16.955], [5.788, 12.488, 16.959], [6.588, 15.345, 16.85], [1.844, 16.743, 16.959], [7.776, 10.482, 16.832], [8.513, 13.25, 16.982], [9.352, 16.008, 16.848], [9.809, 8.463, 16.982], [10.51, 11.199, 16.959], [11.444, 13.944, 16.958], [12.583, 9.08, 16.849], [13.324, 11.927, 16.955], [5.014, 9.728, 16.983], [3.388, 16.243, 19.098], [5.384, 14.169, 19.098], [6.183, 16.934, 19.098], [6.582, 9.329, 19.098], [7.38, 12.094, 19.098], [8.178, 14.86, 19.098], [14.166, 8.638, 19.098], [9.376, 10.02, 19.098], [10.174, 12.786, 19.098], [10.972, 15.551, 19.098], [12.17, 10.712, 19.098], [2.59, 13.477, 19.098], [4.586, 11.403, 19.098], [3.788, 14.63, 21.323], [5.783, 12.556, 21.323], [6.582, 15.321, 21.323], [1.792, 16.704, 21.323], [7.779, 10.482, 21.323], [8.578, 13.247, 21.323], [9.376, 16.012, 21.323], [9.775, 8.407, 21.323], [10.573, 11.173, 21.323], [11.372, 13.938, 21.323], [12.569, 9.099, 21.323], [13.367, 11.864, 21.323], [4.985, 9.79, 21.323]]}, "structure_relaxed_by_DFT": {"cell_angstrom": [[10.378, 0.0, 0.0], [-5.189, 8.988, 0.0], [0.0, 0.0, 26.823]], "elements": ["Ta", "Ta", "Ta", "Ta", "N", "N", "N", "N", "N", "N", "N", "N", "N", "N", "N", "N", "Ta", "Ta", "Ta", "Ta", "Ta", "Ta", "Ta", "Ta", "Ta", "Ta", "Ta", "Ta", "N", "N", "N", "N", "N", "N", "N", "N", "N", "N", "N", "N", "Ta", "Ta", "Ta", "Ta", "Ta", "Ta", "Ta", "Ta", "Ta", "Ta", "Ta", "Ta", "N", "N", "N", "N", "N", "N", "N", "N", "N", "N", "N", "N", "Ta", "Ta", "Ta", "Ta", "Ta", "Ta", "Ta", "Ta", "Re", "Re", "Re", "Re", "Re", "Re", "Re", "Re", "Re", "Re", "Re", "Re", "Re", "Re", "Re", "Re", "Re", "Re", "Re", "Re", "Re", "Re", "Re", "Re", "Re", "Re", "Re", "Re", "Re", "Re", "Re", "Re", "Re", "Re", "Re", "Re", "Re", "Re", "Re", "Re", "Re", "Re", "Re", "Re", "Re", "Re", "Re", "Re", "Re", "Re", "Re", "Re"], "positions_angstrom": [[5.189, 8.987, 5.5], [7.783, 4.494, 5.5], [-0.0, 8.987, 5.5], [2.594, 4.494, 5.5], [-3.256, 8.987, 5.515], [-0.662, 4.494, 5.515], [1.933, 8.987, 5.515], [4.527, 4.494, 5.515], [1.628, 2.819, 5.515], [-0.967, 7.313, 5.515], [6.816, 2.819, 5.515], [4.222, 7.313, 5.515], [9.411, 1.674, 5.515], [6.817, 6.168, 5.515], [4.222, 1.674, 5.515], [1.628, 6.168, 5.515], [-0.0, 2.996, 6.701], [-2.595, 7.49, 6.701], [5.189, 2.996, 6.701], [2.594, 7.49, 6.701], [2.594, 1.498, 6.701], [-0.0, 5.992, 6.701], [7.783, 1.498, 6.701], [5.189, 5.992, 6.701], [0.0, 0.0, 8.281], [-2.594, 4.494, 8.281], [5.189, 0.0, 8.281], [2.594, 4.494, 8.281], [2.038, 0.0, 8.281], [-0.557, 4.494, 8.281], [7.227, 0.0, 8.281], [4.632, 4.494, 8.281], [1.576, 2.729, 8.281], [-1.019, 7.223, 8.281], [6.765, 2.729, 8.281], [4.17, 7.223, 8.281], [-1.019, 1.765, 8.281], [-3.613, 6.259, 8.281], [4.17, 1.765, 8.281], [1.576, 6.259, 8.281], [0.01, 3.008, 9.695], [-2.61, 7.492, 9.695], [5.195, 2.982, 9.695], [2.595, 7.49, 9.702], [2.594, 1.498, 9.682], [-0.003, 6.009, 9.703], [7.8, 1.492, 9.703], [5.176, 5.98, 9.703], [5.18, 8.972, 11.303], [7.784, 4.494, 11.314], [0.018, 8.988, 11.303], [2.585, 4.509, 11.301], [-3.187, 8.99, 11.122], [-0.567, 4.534, 11.157], [2.045, 9.01, 11.18], [4.614, 4.423, 11.167], [1.595, 2.759, 11.122], [-1.071, 7.274, 11.167], [6.805, 2.718, 11.157], [4.186, 7.205, 11.181], [9.429, 1.784, 11.167], [6.734, 6.229, 11.158], [4.186, 1.733, 11.121], [1.552, 6.254, 11.18], [0.052, 3.109, 12.602], [-2.718, 7.478, 12.602], [5.261, 2.894, 12.602], [2.594, 7.49, 12.576], [2.594, 1.498, 12.543], [-0.121, 6.09, 12.599], [7.929, 1.553, 12.6], [5.164, 5.838, 12.6], [3.62, 16.139, 14.894], [5.452, 13.919, 14.837], [6.129, 17.051, 14.671], [6.549, 9.347, 14.662], [7.41, 12.121, 14.663], [8.112, 14.758, 14.671], [14.294, 8.635, 14.671], [9.386, 9.989, 14.662], [10.156, 13.041, 14.894], [11.165, 15.738, 14.836], [11.923, 10.789, 14.836], [2.594, 13.48, 14.131], [4.384, 11.263, 14.894], [3.75, 14.554, 16.845], [5.776, 12.494, 16.887], [6.574, 15.368, 16.777], [1.856, 16.731, 16.887], [7.782, 10.484, 16.777], [8.508, 13.254, 16.891], [9.345, 15.985, 16.776], [9.817, 8.471, 16.891], [10.523, 11.217, 16.887], [11.461, 13.946, 16.845], [12.614, 9.089, 16.777], [13.323, 11.94, 16.845], [5.019, 9.729, 16.892], [3.391, 16.246, 19.027], [5.387, 14.172, 19.027], [6.185, 16.937, 19.027], [6.584, 9.332, 19.027], [7.382, 12.098, 19.027], [8.181, 14.863, 19.027], [14.168, 8.641, 19.027], [9.378, 10.024, 19.027], [10.176, 12.789, 19.027], [10.975, 15.554, 19.027], [12.172, 10.715, 19.027], [2.592, 13.48, 19.027], [4.588, 11.406, 19.027], [3.79, 14.633, 21.252], [5.786, 12.558, 21.252], [6.584, 15.324, 21.252], [1.794, 16.707, 21.252], [7.782, 10.484, 21.252], [8.58, 13.25, 21.252], [9.378, 16.015, 21.252], [9.777, 8.41, 21.252], [10.576, 11.176, 21.252], [11.374, 13.941, 21.252], [12.571, 9.102, 21.252], [13.37, 11.867, 21.252], [4.987, 9.793, 21.252]]}, "notes_on_the_results": {"known_limit": "The work to part is the strained film's, while the metal's surface energy is the unstrained one. The contact angle, the cap on the work of adhesion and any interface energy therefore mix the two, and may be biased where the strain changes the film's area by over 5%, as it does in this cell. The size of that bias wasn't calculated. "}, "run_times": ["search of a film's placings with PET-MAD (124 atoms): 54 s on 16 vCPUs (Intel Xeon).", "r²SCAN+rVV10 relaxation of a slab, 5 runs (52 to 124 atoms): 42 to 851 s each on 16 vCPUs (Intel Xeon)."]}